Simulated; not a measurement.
{"material": "TaIr on InAs(001)", "family": "metallic compounds on III–V and II–VI semiconductors", "design": {"semiconductor": "InAs", "face": "(001)", "contact": "TaIr"}, "name": "TaIr on InAs(001)", "semiconductor": "InAs", "semiconductor_face": "(001)", "contact": "TaIr", "contact_structure": "relaxed from COD 1523600", "contact_space_group": "Pmma", "spin": "none, so any magnetic order is left out", "terminating_element": null, "segregated_element": null, "method": "Periodic cells of alternating semiconductor and contact, each with two interfaces and its own orientation of the contact, which takes the strain. The learned potential PET-MAD chose each cell's endings and arrangement. Our DFT code then relaxed all but the semiconductor's middle in r²SCAN (PAW, 480 eV). A barrier joins r²SCAN's Fermi level to the bulk's HSE06 band edges through the electrostatic potential in that middle, with spin–orbit coupling in the valence edge. It and the interface energy are means of the cell's two interfaces. The interface energy is against the bulk semiconductor and the strained contact, whose strain energy is the learned potential's, at the chemical potentials given, which are in the middle of any range that is left free, and against the pure element for any added atoms. That with no reservoir has each cell at the potentials that favour it least, of those that the two crystals allow. A relaxation has settled once its forces are under 0.12 eV/Å and the next step promises under 0.03 eV, or once they are under 0.35 eV/Å and two steps have gained under 0.03 eV.", "check_against_measurements": {"summary": "This method failed its comparison with measurements on such contacts. Against 47 published barriers of cleanly laid contacts on III–V crystals, nearly all pure metals and two on an antimony-covered face, it was 0.30 eV off (root mean square), and 0.19 eV too low on average. The difference between two contacts on one crystal was 0.22 eV off, which is worse than the 0.17 eV of predicting none, though the difference between two semiconductors under one metal did beat that. These compounds, the ordered alloys and interface energies are unchecked. So these values are this method's, and aren't known to be a real contact's.", "properties": {}}, "notes": ["arsenic's chemical potential is against its layers as r²SCAN relaxed them, which lie much further apart than in grey arsenic", "every interface is clean and at 0 K; the search lets the outer 3 to 4 Å of each crystal mix, which for a reactive metal can take up most or all of the contact, as that may be only 11 Å thick", "the search is short and can miss the lowest arrangement, and the barriers have no image lowering or band bending", "the k-mesh is shifted to leave out the zone's centre, so states at a band's very edge aren't sampled; a negative barrier means that the Fermi level lies in the band, and its size is rough", "VASP supplied the band edges' small steps from the k-mesh to the true extrema, and the spin–orbit shift"], "caution": "Some of these results are doubtful; see the notes after them.", "electron_barrier_eV": -0.38, "hole_barrier_eV": 0.63, "hse06_band_gap_eV": 0.25, "interface_energy_J_per_m2": 1.08, "interface_energy_with_no_reservoir_J_per_m2": 1.26, "values_are": "means over the cells", "cells_without_a_result": 0, "barrier_standard_error_eV": 0.21, "barrier_standard_error_is": "from the difference between a cell's two interfaces", "chemical_potentials_against_the_elements_eV": {"In": -0.39, "As": -0.39, "Ta": -0.64, "Ir": -0.64}, "cells": [{"contact_face": "(100)", "contact_strains_percent": [5.0, -3.5], "area_angstrom2": 111.9, "formula": "As54In49Ir48Ta48", "electron_barrier_eV": -0.24, "hole_barrier_eV": 0.49, "interface_energy_J_per_m2": 1.32, "k_mesh": [4, 2, 1], "largest_force_eV_per_angstrom": 0.056, "relaxation_settled": true, "thickest_mixed_layer_angstrom": 0.0, "contact_atoms": 96, "contact_atoms_over_3.6_angstrom_from_the_semiconductors": 64, "structure_from_the_learned_potential": {"lattice_angstrom": [[4.319, 8.638, 0.0], [-8.638, 8.638, 0.0], [0.593, 0.327, 39.207]], "species": ["Ir", "Ir", "Ta", "Ta", "Ta", "Ir", "Ta", "Ta", "Ta", "Ir", "Ta", "Ir", "Ta", "Ir", "Ir", "Ir", "Ir", "Ta", "Ir", "Ir", "Ir", "Ta", "Ir", "Ir", "Ir", "Ta", "Ir", "Ta", "Ta", "Ta", "Ta", "Ta", "As", "As", "As", "As", "As", "In", "In", "In", "In", "In", "In", "In", "As", "As", "As", "As", "As", "As", "In", "In", "In", "In", "In", "In", "As", "As", "As", "As", "As", "As", "In", "In", "In", "In", "In", "In", "As", "As", "As", "As", "As", "As", "In", "In", "In", "In", "In", "In", "As", "As", "As", "As", "As", "As", "In", "In", "In", "In", "In", "In", "As", "As", "As", "As", "As", "As", "In", "In", "In", "In", "In", "In", "As", "As", "As", "As", "As", "As", "In", "In", "In", "In", "In", "In", "As", "As", "As", "As", "As", "As", "In", "In", "In", "In", "In", "In", "As", "As", "As", "As", "As", "As", "As", "Ta", "Ta", "Ta", "Ta", "Ta", "Ir", "Ta", "Ta", "Ir", "Ir", "Ta", "Ir", "Ir", "Ir", "Ir", "Ir", "Ta", "Ir", "Ta", "Ir", "Ir", "Ir", "Ta", "Ir", "Ta", "Ta", "Ir", "Ta", "Ir", "Ta", "Ir", "Ta", "Ta", "Ta", "Ta", "Ta", "Ta", "Ta", "Ta", "Ta", "Ir", "Ir", "Ir", "Ir", "Ir", "Ir", "Ir", "Ir", "Ir", "Ir", "Ir", "Ir", "Ir", "Ir", "Ir", "Ir", "Ta", "Ta", "Ta", "Ta", "Ta", "Ta", "Ta", "Ta"], "cartesian_positions_angstrom": [[-1.394, 8.623, -16.814], [-1.928, 14.016, -16.752], [3.609, 9.207, -16.813], [-4.516, 12.444, -16.728], [-1.829, 11.369, -16.765], [-6.789, 10.813, -16.725], [0.847, 10.286, -16.779], [1.404, 4.894, -16.673], [-4.03, 7.037, -16.713], [-4.063, 9.708, -16.73], [-1.303, 5.946, -16.661], [1.355, 7.567, -16.756], [-6.67, 8.118, -16.752], [-0.822, 3.228, -16.688], [-3.543, 4.312, -16.682], [-4.614, 15.121, -16.708], [2.155, 9.323, -14.595], [-0.132, 7.679, -14.578], [-5.966, 12.398, -14.47], [-8.148, 8.225, -14.521], [-0.624, 10.231, -14.514], [-5.587, 9.733, -14.534], [-2.732, 5.987, -14.429], [-3.284, 11.273, -14.446], [-5.497, 6.958, -14.435], [-0.786, 13.031, -14.492], [-0.055, 4.843, -14.392], [-2.877, 8.623, -14.497], [-2.367, 3.355, -14.458], [2.51, 6.506, -14.402], [0.311, 2.152, -14.396], [-3.493, 14.073, -14.404], [-4.377, 12.43, -12.539], [0.191, 11.578, -12.541], [-4.623, 8.295, -12.516], [0.524, 6.458, -12.473], [-4.44, 15.571, -12.444], [1.266, 3.676, -12.084], [-7.249, 9.382, -11.986], [-2.25, 10.521, -11.858], [-2.168, 6.408, -11.785], [-1.614, 2.032, -11.793], [-1.929, 14.655, -11.715], [2.357, 6.665, -10.524], [-2.06, 4.287, -10.126], [-2.16, 8.531, -10.11], [-2.038, 12.644, -10.047], [-6.572, 8.144, -9.803], [2.171, 9.063, -9.716], [-6.477, 12.891, -9.684], [-4.199, 4.302, -8.517], [-4.303, 8.596, -8.504], [-0.148, 8.767, -8.4], [-4.094, 12.86, -8.398], [-0.125, 4.412, -8.342], [-8.605, 8.654, -8.231], [0.008, 2.229, -6.839], [-0.008, 6.584, -6.882], [-0.006, 10.875, -6.866], [-4.305, 6.446, -6.939], [-4.303, 10.712, -6.899], [-4.334, 15.036, -6.87], [-6.478, 6.478, -5.344], [-6.478, 10.797, -5.344], [2.16, 6.478, -5.344], [-2.16, 2.16, -5.344], [-2.16, 6.478, -5.344], [-2.16, 10.797, -5.344], [-6.478, 8.638, -3.818], [-6.478, 12.957, -3.818], [2.16, 8.638, -3.818], [-2.16, 4.319, -3.818], [-2.16, 8.638, -3.818], [-2.16, 12.957, -3.818], [0.0, 12.957, -2.29], [-4.319, 8.638, -2.29], [-4.319, 12.957, -2.29], [-4.319, 17.276, -2.29], [0.0, 4.319, -2.29], [0.0, 8.638, -2.29], [-4.319, 6.478, -0.764], [-4.319, 10.797, -0.764], [-4.319, 15.116, -0.764], [0.0, 2.16, -0.764], [0.0, 6.478, -0.764], [0.0, 10.797, -0.764], [-2.16, 2.16, 0.764], [-2.16, 6.478, 0.764], [-2.16, 10.797, 0.764], [-2.16, 15.116, 0.764], [-6.478, 10.797, 0.764], [2.16, 6.478, 0.764], [-2.16, 4.319, 2.29], [-2.16, 8.638, 2.29], [-2.16, 12.957, 2.29], [-6.478, 8.638, 2.29], [-6.478, 12.957, 2.29], [2.16, 8.638, 2.29], [-4.319, 17.276, 3.818], [0.0, 4.319, 3.818], [0.0, 8.638, 3.818], [0.0, 12.957, 3.818], [-4.319, 8.638, 3.818], [-4.319, 12.957, 3.818], [0.0, 2.16, 5.344], [0.0, 6.478, 5.344], [0.0, 10.797, 5.344], [-4.319, 6.478, 5.344], [-4.319, 10.797, 5.344], [-4.319, 15.116, 5.344], [-2.145, 15.13, 6.876], [-6.505, 10.741, 6.885], [2.145, 6.541, 6.795], [2.155, 10.708, 6.884], [-2.178, 6.426, 6.888], [-2.154, 10.93, 6.843], [2.499, 8.566, 8.4], [-1.778, 13.023, 8.418], [-6.186, 8.624, 8.451], [2.056, 4.361, 8.32], [-2.232, 8.697, 8.361], [-1.905, 4.259, 8.468], [-4.191, 13.149, 9.289], [0.136, 8.506, 9.365], [-7.615, 8.592, 10.646], [0.18, 4.121, 10.265], [-3.978, 9.109, 10.314], [-3.325, 4.517, 10.635], [-0.049, 10.548, 11.207], [-6.068, 10.964, 11.02], [-4.892, 6.773, 11.257], [-4.214, 14.657, 11.471], [2.828, 9.456, 11.253], [-2.351, 11.601, 11.324], [-0.01, 6.732, 11.519], [0.973, 8.756, 13.094], [3.603, 7.772, 13.185], [-1.069, 4.623, 13.021], [-2.371, 15.405, 13.205], [-4.309, 10.99, 13.016], [-3.987, 8.354, 13.196], [1.607, 3.505, 13.116], [-1.665, 9.825, 13.262], [0.922, 11.741, 13.204], [-6.688, 9.436, 13.151], [-3.897, 5.683, 13.376], [-1.403, 7.171, 13.562], [1.261, 6.066, 13.625], [-1.841, 12.722, 13.458], [-4.71, 13.512, 13.616], [-0.709, 2.04, 13.233], [-5.538, 8.521, 15.446], [-3.242, 10.151, 15.437], [2.169, 10.642, 15.4], [-5.842, 11.303, 15.364], [2.132, 7.992, 15.544], [-3.783, 15.524, 15.557], [-0.191, 6.406, 15.816], [-0.54, 9.077, 15.554], [-0.491, 11.707, 15.524], [0.507, 0.939, 15.405], [-1.043, 14.467, 15.566], [-3.242, 12.787, 15.686], [-2.552, 4.797, 15.463], [-2.926, 7.514, 15.71], [0.114, 3.783, 15.411], [2.6, 5.326, 15.83], [-2.094, 15.691, 17.84], [-4.345, 11.361, 17.876], [1.627, 3.773, 17.907], [3.82, 8.158, 17.795], [-1.037, 4.837, 17.956], [1.083, 9.267, 17.806], [-3.72, 5.93, 17.9], [-1.661, 10.328, 17.801], [-1.794, 12.987, 17.903], [-4.038, 8.684, 17.87], [-6.703, 9.736, 17.743], [-4.488, 14.091, 17.95], [-0.747, 2.173, 17.736], [1.415, 6.565, 17.981], [0.905, 11.905, 17.796], [-1.313, 7.628, 17.956], [-4.844, 7.235, 20.157], [-2.706, 11.542, 20.155], [-5.392, 12.655, 20.2], [-3.231, 16.938, 20.108], [0.557, 5.097, 20.231], [2.7, 9.362, 20.085], [-2.145, 6.165, 20.224], [-0.005, 10.45, 20.097], [-2.866, 14.223, 20.202], [-5.141, 9.952, 20.154], [0.844, 2.375, 20.114], [3.062, 6.668, 20.216], [-1.813, 3.418, 20.163], [0.307, 7.756, 20.215], [-0.171, 13.13, 20.166], [-2.454, 8.863, 20.16]]}, "structure_relaxed_in_r2scan": {"lattice_angstrom": [[4.319, 8.638, 0.0], [-8.638, 8.638, 0.0], [0.558, 0.285, 39.188]], "species": ["Ir", "Ir", "Ta", "Ta", "Ta", "Ir", "Ta", "Ta", "Ta", "Ir", "Ta", "Ir", "Ta", "Ir", "Ir", "Ir", "Ir", "Ta", "Ir", "Ir", "Ir", "Ta", "Ir", "Ir", "Ir", "Ta", "Ir", "Ta", "Ta", "Ta", "Ta", "Ta", "As", "As", "As", "As", "As", "In", "In", "In", "In", "In", "In", "In", "As", "As", "As", "As", "As", "As", "In", "In", "In", "In", "In", "In", "As", "As", "As", "As", "As", "As", "In", "In", "In", "In", "In", "In", "As", "As", "As", "As", "As", "As", "In", "In", "In", "In", "In", "In", "As", "As", "As", "As", "As", "As", "In", "In", "In", "In", "In", "In", "As", "As", "As", "As", "As", "As", "In", "In", "In", "In", "In", "In", "As", "As", "As", "As", "As", "As", "In", "In", "In", "In", "In", "In", "As", "As", "As", "As", "As", "As", "In", "In", "In", "In", "In", "In", "As", "As", "As", "As", "As", "As", "As", "Ta", "Ta", "Ta", "Ta", "Ta", "Ir", "Ta", "Ta", "Ir", "Ir", "Ta", "Ir", "Ir", "Ir", "Ir", "Ir", "Ta", "Ir", "Ta", "Ir", "Ir", "Ir", "Ta", "Ir", "Ta", "Ta", "Ir", "Ta", "Ir", "Ta", "Ir", "Ta", "Ta", "Ta", "Ta", "Ta", "Ta", "Ta", "Ta", "Ta", "Ir", "Ir", "Ir", "Ir", "Ir", "Ir", "Ir", "Ir", "Ir", "Ir", "Ir", "Ir", "Ir", "Ir", "Ir", "Ir", "Ta", "Ta", "Ta", "Ta", "Ta", "Ta", "Ta", "Ta"], "cartesian_positions_angstrom": [[-1.383, 8.624, -16.784], [-1.918, 14.026, -16.741], [3.645, 9.179, -16.853], [-4.502, 12.452, -16.725], [-1.838, 11.38, -16.793], [-6.775, 10.82, -16.732], [0.861, 10.274, -16.826], [1.407, 4.882, -16.703], [-4.018, 7.043, -16.731], [-4.059, 9.716, -16.734], [-1.305, 5.946, -16.705], [1.357, 7.577, -16.765], [-6.627, 8.126, -16.776], [-0.829, 3.215, -16.699], [-3.537, 4.29, -16.703], [-4.611, 15.143, -16.694], [2.132, 9.332, -14.655], [-0.099, 7.709, -14.562], [-5.966, 12.393, -14.444], [-8.152, 8.256, -14.539], [-0.614, 10.255, -14.569], [-5.556, 9.733, -14.525], [-2.728, 5.981, -14.483], [-3.263, 11.281, -14.457], [-5.537, 6.971, -14.453], [-0.794, 13.056, -14.473], [-0.067, 4.864, -14.444], [-2.872, 8.625, -14.467], [-2.379, 3.353, -14.464], [2.493, 6.449, -14.405], [0.329, 2.182, -14.424], [-3.492, 14.064, -14.449], [-4.384, 12.383, -12.529], [0.157, 11.602, -12.551], [-4.656, 8.323, -12.508], [0.518, 6.46, -12.459], [-4.438, 15.528, -12.485], [1.195, 3.72, -12.097], [-7.254, 9.379, -12.023], [-2.25, 10.486, -11.876], [-2.18, 6.396, -11.835], [-1.632, 2.028, -11.844], [-1.875, 14.559, -11.772], [2.384, 6.637, -10.548], [-2.05, 4.267, -10.13], [-2.164, 8.502, -10.091], [-2.067, 12.601, -10.008], [-6.589, 8.1, -9.842], [2.176, 9.051, -9.749], [-6.466, 12.854, -9.687], [-4.206, 4.298, -8.522], [-4.33, 8.604, -8.525], [-0.134, 8.757, -8.411], [-4.107, 12.871, -8.371], [-0.105, 4.432, -8.354], [-8.604, 8.674, -8.261], [0.006, 2.24, -6.836], [-0.005, 6.587, -6.865], [-0.001, 10.867, -6.859], [-4.306, 6.453, -6.932], [-4.311, 10.709, -6.882], [-4.336, 15.061, -6.861], [-6.478, 6.478, -5.344], [-6.478, 10.797, -5.344], [2.16, 6.478, -5.344], [-2.16, 2.16, -5.344], [-2.16, 6.478, -5.344], [-2.16, 10.797, -5.344], [-6.478, 8.638, -3.818], [-6.478, 12.957, -3.818], [2.16, 8.638, -3.818], [-2.16, 4.319, -3.818], [-2.16, 8.638, -3.818], [-2.16, 12.957, -3.818], [0.0, 12.957, -2.29], [-4.319, 8.638, -2.29], [-4.319, 12.957, -2.29], [-4.319, 17.276, -2.29], [0.0, 4.319, -2.29], [0.0, 8.638, -2.29], [-4.319, 6.478, -0.764], [-4.319, 10.797, -0.764], [-4.319, 15.116, -0.764], [0.0, 2.16, -0.764], [0.0, 6.478, -0.764], [0.0, 10.797, -0.764], [-2.16, 2.16, 0.764], [-2.16, 6.478, 0.764], [-2.16, 10.797, 0.764], [-2.16, 15.116, 0.764], [-6.478, 10.797, 0.764], [2.16, 6.478, 0.764], [-2.16, 4.319, 2.29], [-2.16, 8.638, 2.29], [-2.16, 12.957, 2.29], [-6.478, 8.638, 2.29], [-6.478, 12.957, 2.29], [2.16, 8.638, 2.29], [-4.319, 17.276, 3.818], [0.0, 4.319, 3.818], [0.0, 8.638, 3.818], [0.0, 12.957, 3.818], [-4.319, 8.638, 3.818], [-4.319, 12.957, 3.818], [0.0, 2.16, 5.344], [0.0, 6.478, 5.344], [0.0, 10.797, 5.344], [-4.319, 6.478, 5.344], [-4.319, 10.797, 5.344], [-4.319, 15.116, 5.344], [-2.146, 15.13, 6.878], [-6.504, 10.745, 6.898], [2.149, 6.532, 6.802], [2.153, 10.7, 6.902], [-2.174, 6.406, 6.913], [-2.146, 10.915, 6.86], [2.556, 8.556, 8.391], [-1.768, 13.023, 8.413], [-6.158, 8.628, 8.44], [2.063, 4.36, 8.332], [-2.195, 8.682, 8.373], [-1.907, 4.236, 8.509], [-4.18, 13.115, 9.344], [0.189, 8.445, 9.378], [-7.594, 8.557, 10.654], [0.204, 4.081, 10.307], [-3.943, 9.124, 10.337], [-3.464, 4.493, 10.601], [0.038, 10.475, 11.263], [-6.065, 10.959, 11.013], [-4.904, 6.801, 11.251], [-4.21, 14.658, 11.503], [2.834, 9.468, 11.344], [-2.29, 11.649, 11.376], [-0.05, 6.679, 11.526], [0.933, 8.769, 13.161], [3.619, 7.79, 13.214], [-1.067, 4.611, 13.09], [-2.373, 15.435, 13.225], [-4.3, 11.016, 12.999], [-3.972, 8.378, 13.193], [1.657, 3.497, 13.107], [-1.706, 9.845, 13.241], [0.989, 11.812, 13.209], [-6.701, 9.442, 13.159], [-3.962, 5.703, 13.39], [-1.409, 7.157, 13.588], [1.247, 6.094, 13.626], [-1.846, 12.74, 13.531], [-4.723, 13.528, 13.636], [-0.664, 2.061, 13.275], [-5.547, 8.568, 15.46], [-3.209, 10.19, 15.429], [2.191, 10.667, 15.441], [-5.814, 11.336, 15.393], [2.14, 8.008, 15.535], [-3.775, 15.549, 15.572], [-0.188, 6.45, 15.825], [-0.529, 9.098, 15.524], [-0.477, 11.736, 15.528], [0.517, 0.975, 15.456], [-1.045, 14.497, 15.592], [-3.256, 12.822, 15.719], [-2.558, 4.819, 15.466], [-2.964, 7.556, 15.702], [0.134, 3.816, 15.43], [2.603, 5.356, 15.844], [-2.136, 15.687, 17.828], [-4.352, 11.36, 17.853], [1.616, 3.789, 17.887], [3.771, 8.159, 17.786], [-1.066, 4.856, 17.908], [1.041, 9.267, 17.773], [-3.742, 5.941, 17.857], [-1.684, 10.325, 17.766], [-1.808, 12.997, 17.906], [-4.042, 8.694, 17.868], [-6.696, 9.753, 17.769], [-4.508, 14.106, 17.966], [-0.74, 2.191, 17.752], [1.408, 6.58, 17.987], [0.898, 11.911, 17.805], [-1.326, 7.644, 17.948], [-4.858, 7.223, 20.126], [-2.713, 11.539, 20.132], [-5.398, 12.646, 20.171], [-3.243, 16.921, 20.079], [0.533, 5.079, 20.194], [2.686, 9.36, 20.056], [-2.166, 6.148, 20.186], [-0.02, 10.436, 20.069], [-2.876, 14.224, 20.228], [-5.135, 9.947, 20.15], [0.851, 2.382, 20.114], [3.052, 6.671, 20.229], [-1.819, 3.434, 20.141], [0.3, 7.762, 20.214], [-0.178, 13.156, 20.156], [-2.45, 8.867, 20.16]]}}, {"contact_face": "(100)", "contact_strains_percent": [6.7, -5.1], "area_angstrom2": 56.0, "formula": "As25In21Ir24Ta24", "electron_barrier_eV": -0.52, "hole_barrier_eV": 0.77, "interface_energy_J_per_m2": 0.83, "rough_electron_barriers_at_the_semiconductors_upper_and_lower_faces_from_the_field_in_its_middle_eV": [-0.1, -0.94], "k_mesh": [6, 4, 1], "largest_force_eV_per_angstrom": 0.107, "relaxation_settled": true, "thickest_mixed_layer_angstrom": 0.0, "contact_atoms": 48, "contact_atoms_over_3.6_angstrom_from_the_semiconductors": 32, "structure_from_the_learned_potential": {"lattice_angstrom": [[4.319, 4.319, 0.0], [-8.638, 4.319, 0.0], [4.298, 0.54, 36.9]], "species": ["Ta", "Ta", "Ta", "Ta", "Ir", "Ir", "Ir", "Ir", "Ir", "Ir", "Ir", "Ir", "Ta", "Ta", "Ta", "Ta", "As", "As", "As", "As", "In", "In", "In", "As", "As", "As", "In", "In", "In", "As", "As", "As", "In", "In", "In", "As", "As", "As", "In", "In", "In", "As", "As", "As", "In", "In", "In", "As", "As", "As", "In", "In", "In", "As", "As", "As", "In", "In", "In", "As", "As", "As", "Ta", "Ta", "Ta", "Ta", "Ir", "Ir", "Ir", "Ir", "Ir", "Ir", "Ir", "Ir", "Ta", "Ta", "Ta", "Ta", "Ir", "Ir", "Ir", "Ir", "Ta", "Ta", "Ta", "Ta", "Ta", "Ta", "Ta", "Ta", "Ir", "Ir", "Ir", "Ir"], "cartesian_positions_angstrom": [[-5.958, 5.982, -14.613], [-2.743, 2.723, -14.611], [-0.6, 4.903, -14.599], [-3.791, 8.127, -14.593], [-0.036, 2.198, -14.322], [-3.293, 5.397, -14.231], [-5.402, 3.298, -14.229], [2.15, 4.337, -14.204], [-1.573, 3.69, -12.408], [-7.066, 4.968, -12.411], [0.479, 6.024, -12.404], [-4.803, 6.949, -12.395], [-1.022, 1.057, -12.007], [1.02, 3.274, -12.012], [-2.162, 6.479, -11.935], [-4.32, 4.32, -11.845], [1.498, 5.477, -10.169], [2.81, 3.19, -10.167], [-2.18, 4.634, -10.141], [-6.467, 4.017, -10.146], [-4.324, 4.307, -8.497], [-8.475, 4.26, -8.371], [-0.16, 4.355, -8.386], [-4.291, 6.41, -6.882], [0.002, 2.152, -6.965], [-0.028, 6.522, -6.885], [-2.16, 2.16, -5.344], [-2.16, 6.478, -5.344], [2.16, 2.16, -5.344], [-2.16, 4.319, -3.818], [-6.478, 4.319, -3.818], [2.16, 4.319, -3.818], [-4.319, 8.638, -2.29], [0.0, 4.319, -2.29], [-4.319, 4.319, -2.29], [0.0, 2.16, -0.764], [-4.319, 2.16, -0.764], [-4.319, 6.478, -0.764], [-2.16, 6.478, 0.764], [-6.478, 6.478, 0.764], [-2.16, 2.16, 0.764], [-6.478, 4.319, 2.29], [2.16, 4.319, 2.29], [-2.16, 4.319, 2.29], [0.0, 4.319, 3.818], [-4.319, 4.319, 3.818], [0.0, 0.0, 3.818], [-4.319, 2.16, 5.344], [-4.319, 6.478, 5.344], [0.0, 2.16, 5.344], [-6.465, 6.65, 6.835], [-2.16, 2.112, 6.896], [-2.156, 6.391, 6.855], [-6.455, 4.342, 8.175], [1.828, 4.369, 8.486], [-2.455, 4.287, 8.503], [-0.1, 0.104, 9.386], [-4.724, 4.17, 10.135], [-1.202, 4.296, 10.772], [1.127, 5.855, 11.152], [0.72, 1.993, 11.182], [-4.067, 6.85, 11.244], [-1.245, 1.727, 12.911], [0.964, 3.896, 12.929], [-4.446, 4.94, 12.983], [-2.237, 7.116, 13.014], [-1.766, 4.446, 13.419], [-7.065, 5.412, 13.412], [-5.061, 7.741, 13.419], [-3.974, 2.341, 13.475], [-0.147, 2.821, 15.257], [-3.348, 6.07, 15.272], [2.03, 4.985, 15.302], [-5.53, 3.917, 15.351], [-6.099, 6.614, 15.608], [-8.253, 4.454, 15.608], [-0.675, 5.516, 15.653], [-2.837, 3.368, 15.653], [-4.356, 2.711, 17.801], [1.032, 1.636, 17.774], [-2.199, 4.873, 17.794], [3.213, 3.785, 17.789], [-1.604, 2.109, 17.842], [-4.844, 5.36, 17.827], [0.568, 4.272, 17.837], [-2.685, 7.519, 17.834], [-2.716, 3.233, 20.077], [-5.961, 6.476, 20.052], [-0.56, 5.393, 20.064], [-8.122, 4.32, 20.067], [2.097, 4.896, 20.166], [-5.457, 3.831, 20.167], [-0.055, 2.733, 20.165], [-3.291, 5.971, 20.16]]}, "structure_relaxed_in_r2scan": {"lattice_angstrom": [[4.319, 4.319, 0.0], [-8.638, 4.319, 0.0], [4.243, 0.601, 36.787]], "species": ["Ta", "Ta", "Ta", "Ta", "Ir", "Ir", "Ir", "Ir", "Ir", "Ir", "Ir", "Ir", "Ta", "Ta", "Ta", "Ta", "As", "As", "As", "As", "In", "In", "In", "As", "As", "As", "In", "In", "In", "As", "As", "As", "In", "In", "In", "As", "As", "As", "In", "In", "In", "As", "As", "As", "In", "In", "In", "As", "As", "As", "In", "In", "In", "As", "As", "As", "In", "In", "In", "As", "As", "As", "Ta", "Ta", "Ta", "Ta", "Ir", "Ir", "Ir", "Ir", "Ir", "Ir", "Ir", "Ir", "Ta", "Ta", "Ta", "Ta", "Ir", "Ir", "Ir", "Ir", "Ta", "Ta", "Ta", "Ta", "Ta", "Ta", "Ta", "Ta", "Ir", "Ir", "Ir", "Ir"], "cartesian_positions_angstrom": [[-5.945, 5.964, -14.576], [-2.742, 2.721, -14.584], [-0.604, 4.901, -14.566], [-3.775, 8.101, -14.555], [-0.027, 2.18, -14.313], [-3.277, 5.396, -14.188], [-5.424, 3.297, -14.183], [2.14, 4.336, -14.183], [-1.527, 3.648, -12.368], [-7.127, 4.999, -12.365], [0.459, 6.03, -12.36], [-4.795, 6.939, -12.337], [-1.042, 1.06, -12.015], [1.03, 3.275, -12.017], [-2.166, 6.484, -11.876], [-4.33, 4.323, -11.833], [1.491, 5.502, -10.168], [2.808, 3.107, -10.152], [-2.179, 4.614, -10.139], [-6.464, 4.029, -10.137], [-4.318, 4.325, -8.494], [-8.477, 4.292, -8.412], [-0.181, 4.358, -8.398], [-4.294, 6.445, -6.875], [-0.0, 2.162, -6.936], [-0.024, 6.524, -6.874], [-2.16, 2.16, -5.344], [-2.16, 6.478, -5.344], [2.16, 2.16, -5.344], [-2.16, 4.319, -3.818], [-6.478, 4.319, -3.818], [2.16, 4.319, -3.818], [-4.319, 8.638, -2.29], [0.0, 4.319, -2.29], [-4.319, 4.319, -2.29], [0.0, 2.16, -0.764], [-4.319, 2.16, -0.764], [-4.319, 6.478, -0.764], [-2.16, 6.478, 0.764], [-6.478, 6.478, 0.764], [-2.16, 2.16, 0.764], [-6.478, 4.319, 2.29], [2.16, 4.319, 2.29], [-2.16, 4.319, 2.29], [0.0, 4.319, 3.818], [-4.319, 4.319, 3.818], [0.0, 0.0, 3.818], [-4.319, 2.16, 5.344], [-4.319, 6.478, 5.344], [0.0, 2.16, 5.344], [-6.46, 6.622, 6.85], [-2.164, 2.109, 6.923], [-2.155, 6.39, 6.882], [-6.457, 4.333, 8.212], [1.805, 4.338, 8.473], [-2.454, 4.286, 8.522], [-0.119, 0.097, 9.408], [-4.706, 4.152, 10.179], [-1.173, 4.232, 10.796], [1.098, 5.896, 11.205], [0.77, 1.977, 11.233], [-4.069, 6.89, 11.295], [-1.256, 1.734, 12.934], [0.951, 3.904, 12.958], [-4.446, 4.938, 12.997], [-2.265, 7.084, 13.073], [-1.756, 4.429, 13.442], [-7.016, 5.363, 13.424], [-5.105, 7.808, 13.414], [-4.031, 2.383, 13.488], [-0.126, 2.802, 15.266], [-3.36, 6.042, 15.253], [2.009, 4.991, 15.313], [-5.54, 3.899, 15.421], [-6.1, 6.624, 15.58], [-8.268, 4.47, 15.594], [-0.678, 5.504, 15.662], [-2.843, 3.355, 15.649], [-4.338, 2.699, 17.807], [1.053, 1.624, 17.774], [-2.183, 4.863, 17.798], [3.244, 3.772, 17.787], [-1.576, 2.104, 17.823], [-4.826, 5.348, 17.82], [0.592, 4.264, 17.819], [-2.663, 7.514, 17.827], [-2.74, 3.262, 20.045], [-5.98, 6.507, 20.027], [-0.586, 5.419, 20.041], [-8.152, 4.348, 20.044], [2.053, 4.946, 20.104], [-5.496, 3.868, 20.123], [-0.094, 2.776, 20.115], [-3.322, 6.006, 20.114]]}}], "notes_on_the_results": {"notes": ["in cells 1 and 2 the two interfaces together are rich in the semiconductor's anions, as the search could choose among a face's endings and add atoms; a real contact with fewer to draw on could have another barrier", "at electron barriers under 0.11 eV the Fermi level is inside r²SCAN's own conduction band, whose electrons may hold the barrier up", "the search could add or remove atoms at the chemical potentials given, as if from a reservoir, and the interface energy includes what that gained; had the two crystals been their only source, with pure elements left over, the same cells would give 1.26 J/m², or less if those elements reacted in turn"]}, "run_times": ["structure search with the learned potential PET-MAD, 3 runs (94 to 221 atoms): 559 to 1,602 s each on 16 vCPUs (AMD EPYC).", "r²SCAN relaxation in our DFT code (199 atoms): 515 s on 60 vCPUs (AMD EPYC).", "r²SCAN single point in our DFT code (199 atoms): 473 s on 60 vCPUs (AMD EPYC).", "r²SCAN relaxation in our DFT code (94 atoms): 139 s on 16 vCPUs (AMD EPYC).", "r²SCAN single point in our DFT code (94 atoms): 186 s on 16 vCPUs (AMD EPYC)."]}